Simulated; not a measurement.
{"formula": "MgSi23", "space_group": "Pm-3n", "property": "lattice thermal conductivity", "of": {"temperature_K": 300}, "method": {"name": "the phonons' Boltzmann equation with three-phonon, four-phonon and isotope scattering but none by electrons, and wave-like tunnelling between branches, on forces from r²SCAN", "program": "The DFT code, phono3py 4.13 and FourPhonon 1.3, with our own scripts for the force constants", "known_error": "In our test of r²SCAN near 300 K on 44 crystals that are bonded in three dimensions, it lay typically 13% above single crystals' measured values and 50% above polycrystals', and one in ten was off by a factor of 2. None of those was a metal or a magnet, or held hydrogen."}, "notes": ["The conductivity is a mean over directions, for the perfect lattice as it is at 0 K, whether or not that survives to this temperature.", "The force constants were fitted to the forces in 24 randomly displaced supercells, without the long-range forces of Born charges, which need a gap.", "In r²SCAN the crystal has no gap, or one of under 0.1 eV. Heat that electrons carry, which is most of a good metal's, is left out, and so is their scattering of phonons. In our test, InAs, InSb and black phosphorus, whose calculated gaps are under 0.1 eV, came within 13% of their measured conductivities. Cu, TiC and θ-TaN came within 15% of the lattice's part in published calculations that have that scattering, but W was 4 times as high. Al was about 2 to 3.5 times as high as published even without it. TiN, HfN, TaC and NbC, which were checked for their high values, were 4 to 9 times as high as published lattice parts.", "The strongest bonds set the cubic forces' share, which says little of a loosely held atom.", "The carriers' medians are weighted by the heat that each mode carries, and that of the free path needn't be the product of the other two. These medians follow whichever modes still carry the heat, so more scattering can raise them.", "Branches are counted from the lowest at each wavevector.", "The phonons' mesh has 125 wavevectors, and a listed mode's share of the heat is that of all its equivalent wavevectors together. The modes nearest Γ also stand for the longer waves that the mesh misses, so their shares, and those of the lowest frequencies, depend on the mesh. The four-phonon rates are sampled at random, so the lifetime and share of a mode that is scattered mostly that way can be far off.", "Tunnelling between branches is in the conductivity, and is left out of the shares of the heat and of the medians.", "The grains' walls are taken to scatter every phonon.", "An element's sites are numbered in the order in which the structure lists them.", "The heat capacity and the diffusivity too are the vibrations' alone.", "The supercells' electrons are smeared by 0.2 eV, which weakens any anomaly that comes from the Fermi surface.", "Wavevectors q are in the reciprocal axes of the conventional cell."], "caution": "The crystal's structure or ground state is in some doubt; see the notes after the results.", "values": {"conductivity_W_per_m_K": 8.6, "isotopically_pure_conductivity_W_per_m_K": 8.8, "conductivity_in_100_nm_grains_W_per_m_K": 4.7, "frequency_below_which_heat_is_carried_in_100_nm_grains_cm-1": {"50%": 125, "90%": 274}, "percent_of_heat_by_the_lowest_three_branches_in_100_nm_grains": 21, "lattice_thermal_diffusivity_mm2_per_s": 5.6, "isochoric_heat_capacity_MJ_per_m3_K": 1.54, "heat_carriers": {"median_free_path_nm": 74, "median_speed_km_per_s": 4.1, "median_lifetime_ps": 25, "percent_of_heat_capacity_that_carries_half_the_heat": 0.69}, "frequency_below_which_heat_is_carried_cm-1": {"50%": 99, "90%": 237}, "percent_of_heat_by_frequency_cm-1": {"0 to 50": 31, "50 to 100": 19, "100 to 150": 25, "150 to 200": 3, "200 to 250": 14, "250 to 300": 3, "over 300": 5}, "percent_of_heat_by_branch": {"1": 17, "2": 18, "3": 7, "4": 0, "5": 0, "6": 0, "7 to 144": 58}, "modes_that_carry_the_most_heat": [{"branch": 1, "at": "q = (1/5, 0, 0)", "equivalent_wavevectors": 6, "frequency_cm-1": 32, "speed_km_per_s": 4.7, "lifetime_ps": 90, "percent_of_heat": 8.7}, {"branch": 2, "at": "q = (1/5, 0, 0)", "equivalent_wavevectors": 6, "frequency_cm-1": 32, "speed_km_per_s": 4.7, "lifetime_ps": 90, "percent_of_heat": 8.7}, {"branch": 1, "at": "q = (1/5, 1/5, 0)", "equivalent_wavevectors": 12, "frequency_cm-1": 42, "speed_km_per_s": 4.2, "lifetime_ps": 57, "percent_of_heat": 7.5}, {"branch": 3, "at": "q = (1/5, 0, 0)", "equivalent_wavevectors": 6, "frequency_cm-1": 53, "speed_km_per_s": 7.7, "lifetime_ps": 28, "percent_of_heat": 6.9}, {"branch": 2, "at": "q = (1/5, 1/5, 0)", "equivalent_wavevectors": 12, "frequency_cm-1": 44, "speed_km_per_s": 4.5, "lifetime_ps": 42, "percent_of_heat": 6.1}, {"branch": 12, "at": "q = (2/5, 1/5, 0)", "equivalent_wavevectors": 24, "frequency_cm-1": 118, "speed_km_per_s": 3.3, "lifetime_ps": 30, "percent_of_heat": 3.7}, {"branch": 9, "at": "q = (1/5, 1/5, 1/5)", "equivalent_wavevectors": 8, "frequency_cm-1": 97, "speed_km_per_s": 6.3, "lifetime_ps": 20, "percent_of_heat": 3.5}, {"branch": 13, "at": "q = (2/5, 1/5, 0)", "equivalent_wavevectors": 24, "frequency_cm-1": 119, "speed_km_per_s": 3.2, "lifetime_ps": 32, "percent_of_heat": 3.4}], "heat_capacity_weighted_anharmonic_linewidth_percent_of_frequency": 1.4, "cubic_forces_at_classical_thermal_displacements_percent_of_harmonic": 17, "four_phonon_percent_of_heat_carrying_phonons_scattering": 17, "tunnelling_percent_of_conductivity": 6}, "structure": {"cell": {"a": 10.193}, "sites": [["Mg", "2a", 0, 0, 0], ["Si", "6c", 0.25, 0, 0.5], ["Si", "16i", 0.183, 0.183, 0.183], ["Si", "24k", 0, 0.3079, 0.117]], "relaxed_in": "r²SCAN", "starting_structure": "a calculated one from the Alexandria database"}, "ground_state": {"method": "r²SCAN", "program": "dft", "energy_above_hull_meV_per_atom": 128, "magnetic_order": "none"}, "notes_on_the_results": {"notes": ["The conductivity would be 34% higher without four-phonon scattering, and 2% higher in the relaxation-time approximation.", "Our own correction for the longest sound waves, which phono3py's mesh samples poorly, gives 15% of the conductivity.", "Tunnelling isn't calculated again for the mean values without four-phonon scattering, with one isotope of each element and in grains, but is held at 0.51 W/(m K).", "By the fitted force constants, the lowest optical mode at Γ is 82 cm⁻¹, with 99% of its kinetic energy on Mg; and the lowest mode of the waves that double the cell, at X, is 71 cm⁻¹, moving the atoms mostly across the wavevector, with 63% of its kinetic energy on Si (32% on Si3 and 22% on Si2) and 37% on Mg.", "A separate calculation of its harmonic spectrum, by frozen waves, found no imaginary mode at its own wavevectors.", "The remaining notes are on the crystal's structure and ground state.", "The ground state's bands, in r²SCAN, touch or overlap only slightly, and that functional can close a real gap."]}, "run_times": {"this_property": ["Drawing of randomly displaced supercells: 2 s on 4 vCPUs (AMD EPYC).", "r²SCAN single point, 28 runs: from 40 s (192 atoms, 4 k-points) to 3.6 min (240 atoms, 12 k-points) on 16 vCPUs, summing to 60 min.", "phono3py and FourPhonon, phonon Boltzmann transport with three-phonon scattering and randomly sampled four-phonon processes, after a fit of force constants to given forces (48 atoms, 125 three-phonon q-points): 3.1 min on 16 vCPUs (Intel Xeon).", "Together these used 17 vCPU-hours."]}}